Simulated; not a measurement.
{"formula": "Y3Sc4Pd4", "space_group": "Immm", "property": "optical response and colour of a metal", "method": {"name": "r²SCAN", "program": "dft", "known_error": "In our tests on 21 metals, its reflectance near 633 nm missed the measured one by 4 percentage points in the median, but by 19 to 28 in copper, TiN and AuAl₂, and in an earlier test by 38 in VN."}, "notes": ["The spectrum is that of independent particles, without local fields or spin–orbit coupling. The free electrons' damping isn't calculated, but taken as 0.1 eV. The transitions between bands are smeared by 0.1 eV, and their lifetimes, which would smooth peaks and dips, are left out.", "A reflectance is a flat surface's at normal incidence, and the colour is that of its mirror reflection in daylight. They and ε are means over polarisations. The film is free-standing and has that mean ε, and the sunlight is AM1.5G. The sphere is far smaller than the wavelength, and a value for a range is a mean over photon energy.", "The lowest plasmon is taken as the first energy at which ε₁ rises through zero with an ε₂ under 2, or under 5 if that zero is sharp. The strongest peak of energy loss can lie far higher. Over 8 eV ε₁ often grazes zero, so the plasmon can be many eV wide, and another zero could have counted. Its energy hasn't been tested against measurement."], "structure": {"cell": {"a": 4.428, "b": 7.577, "c": 14.637}, "sites": [["Y", "2a", 0, 0, 0], ["Y", "4j", 0.5, 0, 0.3902], ["Sc", "8l", 0, 0.2973, 0.3261], ["Pd", "4h", 0, 0.186, 0.5], ["Pd", "4i", 0, 0, 0.2143]], "relaxed_in": "r²SCAN", "starting_structure": "a calculated one from the Alexandria database"}, "values": {"unscreened_plasma_energy_of_free_electrons_eV": 2.19, "least_unscreened_plasma_energy_over_polarisations_eV": 1.41, "polarisation_of_plasmon_and_onset": "along a", "lowest_plasmon_eV": 12.16, "interband_onset_eV": null, "reflectance_percent": {"450 nm": 38, "550 nm": 50, "633 nm": 53, "650 nm": 54}, "permittivity_at_633_nm": {"ε1": -2.6, "ε2": 15}, "interband_ε2": {"0.5 eV": 63, "0.75 eV": 35, "1 eV": 28, "1.25 eV": 26, "1.5 eV": 22, "2 eV": 15, "3 eV": 8.4, "5 eV": 8.7}, "plasmonic_quality_−ε1/ε2_at_633_nm": 0.17, "colour_CIELAB": {"L*": 76, "a*": -2, "b*": 11, "C*": 11}, "sunlight_absorbed_by_an_opaque_piece_percent": 46, "daylight_through_a_10_nm_film_percent": 33, "width_of_hyperbolic_range_eV": 0.0, "absorption_of_a_small_sphere_in_water_um2_per_um3": {"400 to 700 nm": 23, "700 to 1350 nm": 6.1}, "mean_interband_ε2_from_800_to_2500_nm": 31}, "ground_state": {"method": "r²SCAN", "program": "dft", "energy_above_hull_meV_per_atom": 79, "magnetic_order": "none"}, "notes_on_the_results": {"notes": ["The free electrons' plasma energy is 2.19 eV (2.6 along a, 2.4 along b and 1.4 along c). The plasmon is given for light polarised along a, where the crystal conducts best. That polarisation's ε₁ first rises through zero at 0.92 eV, but with an ε₂ of 28 that is too damped to count as a plasmon. The lowest zero that is sharp, or has little loss, is the plasmon at 12.16 eV.", "Up to 8 eV, the mean ε₂ of the transitions between bands has a local peak of 11 at 3.8 eV. For light polarised along a, the ε₂ of the transitions between bands is already over 1 at 0.3 eV, the lowest energy that is looked at, so no onset is given. A clear window, in which it stays under 1 just above the plasmon, is looked for only where the plasmon lies under 5 eV.", "At 633 nm, by axis, ε is −4.0 + 15i along a, 0.79 + 15i along b and −4.5 + 14i along c. Depending on the polarisation, it reflects 55% along a, 48% along b and 55% along c, a contrast of 8 points by the unrounded values.", "Between 0.5 and 5 eV, a small sphere of it in water absorbs with its most prominent peak at 2.72 eV, where its cross-section for each volume is 32 μm² per μm³ and ε is −0.46 + 6.5i for the polarisation that absorbs most. By 5 eV that cross-section has risen further, to 61. The sphere's plasmon needs ε₁ near −3.5 and a small ε₂.", "From 0.70 eV to 1.57 eV, ε₁ is negative for one polarisation and positive for another, and that is the widest of several such stretches. But to count as hyperbolic it has to be larger in size than ε₂ in both, and no such range is 0.05 eV wide. Within that stretch it comes nearest at 1.04 eV, where ε is 2.3 + 29i along a, −7.2 + 27i along b and 6.2 + 30i along c."]}, "run_times": {"this_property": ["r²SCAN single point with independent-particle optics (11 atoms, 240 k-points, 60-point k-mesh for the optics, 201 bands, k·p interpolation between the k-points): 2.5 min on 4 vCPUs (AMD EPYC)."]}}